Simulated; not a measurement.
{"formula": "V5Mo4Al", "space_group": "P4/mmm", "property": "orbital make-up of the electronic states", "method": {"name": "r²SCAN, with Löwdin's projections of the states", "program": "our DFT code", "known_error": "In our tests on 61 crystals, our DFT code and VASP agreed within 0.05 eV on a centre and 1 point on a share nine times in ten, but another choice of orbitals often changes a share by 10 to 60% of itself, and typically moves a centre by 0.1 eV, or by 0.3 for an early metal's d and 0.7 for a metal's p."}, "notes": ["Our DFT code projects the states on free atoms' orbitals, made orthogonal by Löwdin's method, and our own script averages over energy, so counts and shares are approximate.", "A shell's centre is the mean energy of the middle 80% of its filled states, over all its element's atoms, and its marks are the means around their 10% and 90% points. Its count includes its share of the bonds, so a formally empty shell has one too.", "Energies are from the Fermi level, and states are counted down to −17 eV. A shell may have gaps between its marks, so its centre is a mean and needn't be a level. Weight in a distant band can pull a mark far out, and the centre too.", "Densities of states are of both spins, and are converged to about 5%, except beside narrow peaks and in dips. Those at the Fermi level are averaged over about 0.1 eV, so beside a steep edge they take in its tail.", "The rest of the states lies in shells that aren't named, such as most elements' outer s, or in no orbital, as between the atoms. Most metals' empty p shells aren't projected on, so their neighbours' counts and shares take in part of that weight."], "caution": "The crystal's structure or ground state is in some doubt; see the notes after the results.", "structure": {"cell": {"a": 3.094, "c": 15.016}, "sites": [["V", "1a", 0, 0, 0], ["V", "2g", 0, 0, 0.2008], ["V", "2g", 0, 0, 0.3965], ["Mo", "2h", 0.5, 0.5, 0.1014], ["Mo", "2h", 0.5, 0.5, 0.3047], ["Al", "1d", 0.5, 0.5, 0.5]], "relaxed_in": "r²SCAN", "starting_structure": "a calculated one from the Alexandria database"}, "values": {"filled_shells": {"V 3d": {"electrons_per_atom": 3.9, "centre_eV": -1.71, "lower_mark_eV": -3.6, "upper_mark_eV": -0.4}, "Mo 4d": {"electrons_per_atom": 5.4, "centre_eV": -2.22, "lower_mark_eV": -3.8, "upper_mark_eV": -0.7}, "Al 3p": {"electrons_per_atom": 2.5, "centre_eV": -3.09, "lower_mark_eV": -6.3, "upper_mark_eV": -0.9}}, "states_at_the_fermi_level_per_eV_per_atom": 0.54, "mean_states_per_eV_per_atom_in_ranges_from_the_fermi_level": {"−1.5 to 0 eV": 1.19, "−0.3 to 0 eV": 0.73, "0 to 0.3 eV": 0.61, "0 to 1.5 eV": 0.69}, "shares_at_the_fermi_level_percent": {"V 3d": 54, "Mo 4d": 26, "Al 3p": 2, "the rest": 17}, "states_at_the_fermi_level_per_eV_per_atom_of_its_element": {"V 3d": 0.58, "Mo 4d": 0.35, "Al 3p": 0.12}}, "ground_state": {"method": "r²SCAN", "program": "our DFT code", "energy_above_hull_meV_per_atom": 33, "magnetic_order": "antiferromagnetic"}, "notes_on_the_results": {"notes": ["Within 1.5 eV of the Fermi level the density of states, per eV and atom and averaged over about 0.1 eV, is highest (1.57) at −0.95 eV. Within 1.5 eV of the Fermi level it is lowest (0.50) at +1.30 eV.", "The remaining notes are on the crystal's structure and ground state.", "DFT often gives a metal weak moments that the real one lacks, so this one's may not be real."]}, "run_times": {"this_property": ["Our DFT code, r²SCAN single point with density of states (10 atoms, 363 k-points, 2,205-point k-mesh for the density of states, spin-polarised): 77 s on 16 vCPUs (AMD EPYC)."]}}